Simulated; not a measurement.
{"film": "amorphous InGaZnO₄ (cooled at 270 K/ps)", "defect": "an oxygen vacancy", "method": "Plane-wave PAW DFT in VASP 6.6.1, with the potentials In_d, Ga_d_GW, Zn, O and H, at 450 eV, in a periodic amorphous cell of about 72 metal atoms, made self-consistent at the one k-point (¼, ¼, ¼). Each run begins with a rough one in PBEsol, which in a charged cell gives a BRMIX warning, as it starts from neutral atoms. Every run is a single point at a structure that r²SCAN relaxed in our DFT code, in a cell that a learned potential had quenched. A defect's structure is a minimum from a search about one site. It needn't be the lowest there, nor its charge the stable one. The cell has one defect for about 100 O, and a uniform background cancels any charge. Its O are matched to the perfect film's by the least movement, which also names any vacant site, and a distance from the defect is from the nearest of that site and its H. r²SCAN and LAK are meta-GGAs, and HSE06 is a screened hybrid. A quadrupole coupling, as NMR sees it, is C_Q = eQV_zz/h, where V_zz is the largest principal value in size of the electric field gradient at the nucleus, with the atoms at rest and no spin. η is that tensor's asymmetry, from 0 to 1, and near 1 the sign of C_Q means little. Q is 2.85783 for ²H, −25.58 for ¹⁷O, 772 for ¹¹⁵In, 107 for ⁷¹Ga and 122 for ⁶⁷Zn, in mb (Pyykkö, Mol. Phys. 116, 1328, 2018), the last good to 8%. The cores are frozen, so their polarisation is left out. The atoms described are any H, any hydroxyl's O, the nearest metal to any H on metal and, where electrons are trapped, the nearby metal or pair of metals whose spheres gain most s electrons in r²SCAN. Beside an H, those must also match the metals that hold the electrons in our DFT code. If that leaves no O or no metal, the most changed one is added, which is that within 4 Å whose 1s level the defect moves most, up or down. In, Ga and Zn count as bonded to O within 2.65, 2.35 and 2.5 Å, and to H within 2.45, 2.2 and 2.25, and H to O within 1.3.", "film's_making": "The film is modelled by 8 cubic, periodic and stoichiometric cells of 168 atoms, with no surface and no hydrogen of their own. A learned potential cooled each from a melt, at 270 K/ps from 1,900 to 700 K, at no pressure. r²SCAN relaxed the cells to zero pressure, though a cube keeps a shear stress of about 1 GPa, and aged them: it put a vacancy (neutral, and +2) or a proton at each O, or a hydride beside each metal atom, relaxed, undid that and relaxed again, and kept any form that was over 0.04 eV lower with no O–O or metal–metal bond. A wider search can still find lower ones. A sputtered or ALD film isn't made so, and its structure may differ.", "known_errors": "Against PySCF's r²SCAN with all electrons in 11 small molecules, the gradients at In, Ga and Zn were on average 10 to 12% too small with the usual potentials, and 2 to 4% with semicore ones, which free the next s and p shells. With either they were about 4% too small at O, and 3% too large at H. In four cells of amorphous InGaZnO₄, semicore potentials raised In's by 10%, Ga's by 9% and Zn's by 4%. No value here is corrected for that. In five defects' cells with the usual potentials, a cutoff of 600 eV or four k-points moved an element's in r²SCAN by under 1% on average. No larger cell was tried, and no second code has repeated a film.", "lab_check": "Against seven measured couplings of Zn, Ga and O in crystalline oxides and hydroxides, r²SCAN's median miss was 20%, which misses our bar of 15%, LAK's 20% and HSE06's 18%. r²SCAN's were 20 to 26% too small at three Ga, 43% at the one Zn, and up to 17% too large at three O. With semicore potentials, which we tried afterwards, its median miss was 18%. We found none at In or H, or in a film.", "series": "Quadrupole couplings: oxygen vacancies in amorphous InGaZnO₄ (cooled at 270 K/ps)", "cell": {"name": "cell 1, site 158", "atoms_with_no_defect": "In24 Ga24 Zn24 O96", "side_Å": 13.06, "film's_density_g/cm³": 5.75}, "charge": "0", "metals_about_the_vacant_site_in_the_perfect_film": "In2Zn", "atoms_within_4_Å_of_the_defect_or_described_below,_by_their_numbers_in_this_cell,_xyz_in_Å": "the vacant site: 0.00 0.00 0.00; Zn 58: -1.23 1.13 -0.26; In 3: -0.93 -1.11 1.26; In 12: 1.96 1.42 -0.04; O 84: 0.18 2.41 0.57; O 97: 2.49 -0.62 -0.15; O 93: -0.14 -2.81 0.21; Zn 67: 1.47 -2.35 -0.67; O 151: -1.13 1.64 -2.25; Zn 50: 0.26 1.78 2.50; O 136: -2.34 -1.01 -2.03; O 158: -1.16 0.65 3.08; O 106: 2.24 0.98 2.31; O 105: 2.18 1.78 -2.16; O 102: -2.92 2.05 -0.05; O 166: -0.19 -1.98 3.05; O 121: 0.81 -2.75 -2.52; O 114: -3.01 -2.01 1.40; Zn 56: 3.49 -0.34 1.69; In 4: 0.61 1.51 -3.57; Ga 43: -2.58 0.60 -2.91; Zn 61: -3.53 -1.66 -0.53", "nuclei": [{"nucleus": "¹⁷O of atom 84", "is": "the most changed O within 4 Å", "neighbours_(and_how_many_O_each_metal_has)": "Ga at 1.92 Å (4 O), Zn at 2.03 Å (4 O), Zn at 2.07 Å (3 O), In at 2.12 Å (5 O)", "from_the_defect_Å": 2.48, "in_the_perfect_film": "Ga at 1.87 Å (4 O), Zn at 1.98 Å (4 O), Zn at 2.07 Å (4 O), In at 2.20 Å (6 O)", "moved_from_there_Å": 0.17, "in_the_perfect_film_in_r²SCAN": {"C_Q_MHz": -2.18, "η": 0.74}, "C_Q_MHz": {"r²SCAN": -2.66, "LAK": -2.52, "HSE06": -2.85}, "η": {"r²SCAN": 0.57, "LAK": 0.59, "HSE06": 0.57}}, {"nucleus": "¹¹⁵In of atom 3", "is": "a metal with a share of the trapped electrons", "neighbours": "O at 2.12, 2.15, 2.26 and 2.54 Å; nearest metal Zn at 2.72 Å", "from_the_defect_Å": 1.92, "in_the_perfect_film": "O at 2.07, 2.07, 2.08, 2.11 and 2.36 Å; nearest metal Zn at 3.14 Å", "moved_from_there_Å": 0.23, "s_electrons_gained_in_r²SCAN": 0.16, "in_the_perfect_film_in_r²SCAN": {"C_Q_MHz": -123, "η": 0.94}, "C_Q_MHz": {"r²SCAN": -345, "LAK": -355, "HSE06": -368}, "η": {"r²SCAN": 0.51, "LAK": 0.48, "HSE06": 0.49}}], "other_atoms_within_4_Å": {"columns": "the atom (and its neighbours), its distance from the defect in Å, C_Q in MHz in the perfect film in r²SCAN, the same here in r²SCAN, LAK and HSE06, and η here in r²SCAN", "rows": ["Zn 58 (3 O, was 4 O) 1.69 -24.5 -12.3 -13.1 -13.4 0.60", "In 12 (5 O, was 6 O) 2.42 187 -119 -119 -124 0.96", "O 97 (InZn3) 2.57 -2.23 -2.66 -2.42 -2.90 0.79", "O 93 (InGaZn) 2.82 5.11 5.26 4.89 5.46 0.50", "Zn 67 (4 O) 2.85 27.4 27.6 28.1 28.1 0.86", "O 151 (InGaZn2) 3.00 -2.25 -2.12 -2.04 -2.26 1.00", "Zn 50 (4 O) 3.08 28.3 27.4 27.7 27.7 0.87", "O 136 (InGaZn) 3.26 5.79 5.89 5.50 6.13 0.31", "O 158 (InGaZn2) 3.36 -2.38 -3.28 -3.09 -3.46 0.82", "O 106 (InGaZn2) 3.36 5.58 5.13 4.93 5.22 0.28", "O 105 (In2GaZn) 3.55 2.69 3.03 2.88 3.19 0.26", "O 102 (GaZn2) 3.57 5.30 5.19 4.83 5.36 0.49", "O 166 (InGaZn) 3.64 4.88 4.71 4.27 4.96 0.91", "O 121 (InGaZn2) 3.82 3.32 3.22 3.12 3.30 0.86", "O 114 (In2GaZn, was In2Zn) 3.88 5.10 -2.12 -2.00 -2.17 0.18", "Zn 56 (4 O) 3.90 -23.0 -26.9 -27.1 -28.4 0.56", "In 4 (5 O) 3.92 -172 -202 -199 -213 0.85", "Ga 43 (4 O) 3.93 13.8 13.9 13.8 14.3 0.14", "Zn 61 (4 O) 3.94 -20.4 -14.6 -14.8 -15.0 0.73"]}, "run_times": ["r²SCAN ground state, with core levels and field gradients, in VASP, 2 runs (167 to 168 atoms): 793 to 1,081 s each on 16 vCPUs (AMD EPYC).", "LAK ground state, with core levels and field gradients, in VASP (167 atoms): 804 s on 16 vCPUs (AMD EPYC).", "HSE06 ground state, with core levels and field gradients, in VASP (167 atoms): 3,135 s on 16 vCPUs (AMD EPYC)."]}